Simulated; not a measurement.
{"formula": "BaRhInGe", "space_group": "P4/nmm", "property": "optical response and colour of a metal", "method": {"name": "r²SCAN", "program": "dft", "known_error": "In our tests on 21 metals, its reflectance near 633 nm missed the measured one by 4 percentage points in the median, but by 19 to 28 in copper, TiN and AuAl₂, and in an earlier test by 38 in VN."}, "notes": ["The spectrum is that of independent particles, without local fields or spin–orbit coupling. The free electrons' damping isn't calculated, but taken as 0.1 eV. The transitions between bands are smeared by 0.1 eV, and their lifetimes, which would smooth peaks and dips, are left out.", "A reflectance is a flat surface's at normal incidence, and the colour is that of its mirror reflection in daylight. They and ε are means over polarisations. The film is free-standing and has that mean ε, and the sunlight is AM1.5G. The sphere is far smaller than the wavelength, and a value for a range is a mean over photon energy. The dip is the lowest clear local minimum from 390 to 750 nm, and its place is only rough.", "The lowest plasmon is taken as the first energy at which ε₁ rises through zero with an ε₂ under 2, or under 5 if that zero is sharp. The strongest peak of energy loss can lie far higher. Over 8 eV ε₁ often grazes zero, so the plasmon can be many eV wide, and another zero could have counted. Its energy hasn't been tested against measurement."], "structure": {"origin_choice": 2, "cell": {"a": 4.203, "c": 12.403}, "sites": [["Ba", "2c", 0.25, 0.25, 0.2364], ["Rh", "2a", 0.75, 0.25, 0], ["In", "2b", 0.75, 0.25, 0.5], ["Ge", "2c", 0.25, 0.25, 0.8986]], "relaxed_in": "r²SCAN", "starting_structure": "a calculated one from the Alexandria database"}, "values": {"unscreened_plasma_energy_of_free_electrons_eV": 4.62, "least_unscreened_plasma_energy_over_polarisations_eV": 0.98, "polarisation_of_plasmon_and_onset": "across c", "lowest_plasmon_eV": 10.64, "interband_onset_eV": null, "reflectance_percent": {"450 nm": 45, "550 nm": 47, "633 nm": 55, "650 nm": 56}, "permittivity_at_633_nm": {"ε1": -5.6, "ε2": 10}, "dip_in_reflectance": {"wavelength_nm": 520, "reflectance_percent": 43}, "interband_ε2": {"0.5 eV": 30, "0.75 eV": 34, "1 eV": 25, "1.25 eV": 22, "1.5 eV": 18, "2 eV": 9.7, "3 eV": 7.6, "5 eV": 5.5}, "plasmonic_quality_−ε1/ε2_at_633_nm": 0.54, "colour_CIELAB": {"L*": 75, "a*": 6, "b*": 3, "C*": 7}, "sunlight_absorbed_by_an_opaque_piece_percent": 41, "daylight_through_a_10_nm_film_percent": 42, "width_of_hyperbolic_range_eV": 0.27, "absorption_of_a_small_sphere_in_water_um2_per_um3": {"400 to 700 nm": 24, "700 to 1350 nm": 6.0}, "mean_interband_ε2_from_800_to_2500_nm": 26}, "ground_state": {"method": "r²SCAN", "program": "dft", "energy_above_hull_meV_per_atom": 108, "magnetic_order": "none"}, "notes_on_the_results": {"notes": ["The free electrons' plasma energy is 4.62 eV (5.6 across c and 1.0 along c). The plasmon is given for light polarised across c, where the crystal conducts best. That polarisation's ε₁ first rises through zero at 6.21 eV, but with an ε₂ of 3.0 that is too damped to count as a plasmon. With such a loss a zero counts only if its width is under a fifth of its energy, and this one's width is 5.17 eV. The lowest zero that is sharp, or has little loss, is the plasmon at 10.64 eV.", "Up to 8 eV, the mean ε₂ of the transitions between bands has a local peak of 6.4 at 4.7 eV. For light polarised across c, the ε₂ of the transitions between bands is already over 1 at 0.3 eV, the lowest energy that is looked at, so no onset is given. A clear window, in which it stays under 1 just above the plasmon, is looked for only where the plasmon lies under 5 eV.", "At 633 nm, by axis, ε is −7.7 + 12i across c and −1.4 + 6.7i along c. Depending on the polarisation, it reflects 62% across c and 41% along c, a contrast of 21 points.", "The absorption of a small sphere of it in water has no strong, clear peak between 0.5 and 5 eV, but rises to 75 μm² per μm³ by 5 eV. The sphere's plasmon needs ε₁ near −3.5 and a small ε₂.", "From 0.3 eV, the lowest energy that is looked at, to 0.57 eV the crystal is hyperbolic: ε₁ is negative for one polarisation and positive for another, and in both larger in size than ε₂. The loss matters least at 0.32 eV, where ε is −270 + 130i across c and 30 + 21i along c. Its upper end is set by the positive ε₁, and just beyond it ε is 25 + 25i along c."]}, "run_times": {"this_property": ["r²SCAN single point with independent-particle optics (8 atoms, 300 k-points, 75-point k-mesh for the optics, 137 bands, k·p interpolation between the k-points): 2.3 min on 4 vCPUs (Intel Xeon)."]}}